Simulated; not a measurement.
{"formula": "Mg2Sn", "space_group": "Fm-3m", "property": "quasiparticle band gap", "method": {"name": "G₀W₀ from HSE06, without phonons or spin–orbit coupling", "program": "dft"}, "notes": ["Spin–orbit coupling on Sn can narrow the gap by tenths of an eV or more where its p or d states form a band edge, above all a degenerate one.", "The DFT code gives the quasiparticle levels, and our own scripts extrapolate them in plane waves and k-points and interpolate them onto a denser mesh of k-points."], "caution": "Some of these results are doubtful; see the notes after them.", "structure": {"cell": {"a": 6.76}, "sites": [["Mg", "8c", 0.25, 0.25, 0.25], ["Sn", "4a", 0, 0, 0]], "relaxed_in": "r²SCAN", "starting_structure": "a measured one from the Crystallography Open Database"}, "values": {"band_gap_eV": 0.48, "gap_type": "indirect", "valence_top_at": "Γ", "conduction_bottom_at": "X", "least_direct_gap_eV": 2.11, "least_direct_gap_at": "Γ", "numerical_error_eV": 0.05, "quasiparticle_weight_at_valence_top": 0.77, "quasiparticle_weight_at_conduction_bottom": 0.77, "gap_between_the_same_states_in_HSE06_eV": 0.2, "gap_between_the_same_states_with_bare_exchange_eV": 3.8, "band_gap_with_spin_orbit_eV": null}, "measured": ["The measured band gap is 0.35 eV, an indirect gap, extrapolated to 0 K, taken here to be of the form with space group Fm-3m (quoted by Zaitsev et al., Thermoelectrics for Power Generation - A Look at Trends in the Technology, 2016).", "A measured gap includes the effects of vibrations and of spin–orbit coupling, which usually narrow it, and an optical one is lower again by the exciton's binding. Where the gap is indirect, a value that isn't said to be direct or indirect may be the lowest direct gap.", "Measured: band gap 0.21 eV (antifluorite, 298 K).", "Measured: band gap 0.35 eV (antifluorite, 0 K).", "Measured: smallest direct gap 1.2 eV."], "ground_state": {"method": "r²SCAN", "program": "dft", "energy_above_hull_meV_per_atom": 0, "band_gap_eV": 0.2, "band_gap_with_spin_orbit_eV": 0.0, "magnetic_order": "none"}, "notes_on_the_results": {"notes": ["On 128 k-points, with the screening and the empty bands cut off at 100 eV, G₀W₀'s gap is an unconverged 0.34 eV. Extrapolating the mesh, from 64 and 128 points, changes that by +0.01 eV. Extrapolating the basis, by runs with harder PAW files and cutoffs of up to 400 eV on a coarser mesh, and by a remainder that is fitted to higher cutoffs in small cells, changes it by +0.13 eV. The numerical error is about ±0.05 eV, mostly from the basis.", "A gap as narrow as HSE06's screens too strongly, and one step of GW from it is unreliable.", "The gap with spin–orbit coupling isn't given as a value. The coupling leaves r²SCAN with little or no gap. Adding its shifts all the same would leave 0.33 eV, which may be far out."], "on_the_method": {"known_error": "We have no test from so narrow a gap in HSE06, and in our tests on six crystals whose gaps in r²SCAN are too narrow to start from, G₀W₀ from HSE06 without spin–orbit coupling was 0.1 to 0.5 eV wider than the measured gap."}}, "run_times": {"this_property": ["G₀W₀@HSE06 quasiparticle energies with their ground state, 3 runs (3 atoms, 192 bands, 100 eV screening cutoff): from 7 s (2×2×2 k-mesh) to 22 s (128 k-points) on 4 vCPUs (AMD EPYC), summing to 43 s.", "G₀W₀@HSE06 quasiparticle energies with their ground state, 3 runs (3 atoms, 2×2×2 k-mesh): from 7 s (393 bands, 165 eV screening cutoff) to 17 s (1,424 bands, 400 eV screening cutoff) on 16 vCPUs (AMD EPYC), summing to 34 s.", "r²SCAN single point with band energies (3 atoms, 7×7×7 k-mesh, bands at 9 k-points): 4 s on 4 vCPUs (AMD EPYC).", "r²SCAN+SOC single point with band energies (3 atoms, 6×6×6 k-mesh, with a search for the band edges over many further k-points): 4 s on 4 vCPUs (Intel Xeon 6975P-C).", "Together these used 12 vCPU-minutes."]}}